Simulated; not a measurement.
{"formula": "Tl2PbTeO8", "space_group": "P2/m", "property": "effective masses", "method": {"name": "r²SCAN without spin–orbit coupling or phonons, as the bare bands' conductivity masses, averaged over each edge's carriers at 300 K", "program": "The DFT code and BoltzTraP2 26.3.1", "known_error": "Our tests don't cover masses that fail their checks, or that are from a gap under 0.1 eV."}, "notes": ["Carrier masses, by BoltzTraP2 on the DFT code's bands in r²SCAN without spin–orbit coupling, whose gap is 0.06 eV. They are averaged over the carriers in all of a band edge's valleys at 300 K, with one relaxation time. Below, k is in the reciprocal axes of the conventional cell. The figures in these notes are only a guide, and aren't given as values."], "caution": "Some of these results are doubtful; see the notes after them.", "structure": {"cell": {"a": 4.938, "b": 6.7, "c": 4.973, "beta": 92.65}, "sites": [["Tl", "2i", 0, 0.2559, 0], ["Pb", "1g", 0.5, 0, 0.5], ["Te", "1h", 0.5, 0.5, 0.5], ["O", "2m", 0.2103, 0, 0.188], ["O", "2n", 0.2321, 0.5, 0.2043], ["O", "4o", 0.3095, 0.281, 0.6682]], "relaxed_in": "r²SCAN", "starting_structure": "a calculated one from the Alexandria database"}, "values": {"electron_mass_mₑ": null, "hole_mass_mₑ": null}, "ground_state": {"method": "r²SCAN", "program": "dft", "energy_above_hull_meV_per_atom": 51, "magnetic_order": "none"}, "notes_on_the_results": {"notes": ["Electrons, whose edge lies at Γ: 0.39 mₑ at 20° from [101], 0.42 along b and 0.59 at 21° from [10−1], with a harmonic mean of 0.45. Their density-of-states mass, with all bands and valleys, is 0.74 mₑ. At the edge's own wavevector, the next band lies 3.83 eV higher. Among the states within 0.1 eV of the edge, that vertical distance falls to about 3.65 eV.", "Holes, whose edge lies at the zone-boundary point k = (0, 0, 0.5): 2.06 mₑ along [10−1], 2.39 along b and 3.23 along [101], with a harmonic mean of 2.48. Their density-of-states mass, with all bands and valleys, is 4.05 mₑ. At the edge's own wavevector, the next band lies 0.17 eV lower. Among the states within 0.1 eV of the edge, that vertical distance falls to zero.", "With a gap under 0.1 eV the masses are unsure, since a slight error in the levels could close it, or change a light mass greatly.", "The remaining notes are on the crystal's structure and ground state.", "In r²SCAN, a gap as narrow as this crystal's is often half the real one, or less.", "Spin–orbit coupling takes the ground state's density of states at the Fermi level from 0.00 to 0.06 per eV per atom."]}, "run_times": {"this_property": ["r²SCAN single point with band energies, 5 runs (12 atoms, 256 k-points): from 5 s (bands at 100 k-points) to 14 s (bands at 282 k-points) on 16 vCPUs, summing to 43 s.", "BoltzTraP2, band interpolation and Boltzmann transport (12 atoms, 5 bands, 613 irreducible k-points): 6 s on 4 vCPUs (AMD EPYC).", "Together these used 12 vCPU-minutes."]}}